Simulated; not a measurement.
{"formula": "AlIr2O6", "space_group": "P321", "property": "relaxed structure and formation energy", "method": {"name": "r²SCAN", "program": "Our DFT code, and our DFT code for spin–orbit coupling, in r²SCAN's locally collinear form", "known_error": "On oxides and halides in our tests, it missed measured formation enthalpies by 0.07 eV per atom and volumes by 1% on average. Its competing phases and elements may have used one too. Put on one zero, their energies agreed within 0.13 meV per atom in nine of ten, but about one magnetic run in fifty ended in another state."}, "notes": ["A learned potential took the relaxation's first steps, and DFT finished it. No distortion of lower symmetry was looked for, except any that an order of spins or orbitals brings, so the crystal may be unstable against one.", "The values with spin–orbit coupling rest on a further run, with no atom moved and the spins started along c. All the others leave it out. In our tests on six compounds, our DFT code and VASP differed by 0.01 eV per atom on average in the coupling's effect on the formation energy.", "The hull is built from a list of measured and predicted phases of these elements, in the same method. Most of those were relaxed by a learned potential and then loosely by DFT, which in a few left the potential's cell as it was.", "In our tests the cohesive energies of 22 transition metals missed by 0.4 eV per atom on average, and a compound carries its elements' errors in proportion.", "The states at the Fermi level are averaged over about 0.1 eV.", "A label such as Al1 counts that element's sites, in the structure's order.", "The formation energy is relative to fcc Al, fcc Ir and O₂ molecules.", "Our list of phases has no other structure of this formula, so none was compared.", "Without a U, r²SCAN can turn an insulating oxide or halide with moments into a metal.", "The magnetic orders were compared without spin–orbit coupling, which is strong on Ir, and can change which is lowest.", "r²SCAN can give a metal moments that are too large, or that the real one lacks, and can choose the wrong order."], "caution": "Some of these results are doubtful; see the notes after them.", "values": {"formation_energy_eV_per_atom": -1.513, "energy_above_hull_meV_per_atom": 56, "cohesive_energy_eV_per_atom": 5.39, "band_gap_eV": 0.0, "states_at_fermi_level_per_eV_per_atom": 0.44, "unenhanced_sommerfeld_coefficient_mJ_per_K2_per_mol_of_atoms": 1.03, "density_g_per_cm3": 9.49, "volume_Å3_per_atom": 9.87, "magnetic_order": "antiferromagnetic", "kind_of_order_is_decided_in_this_method": false, "net_moment_μB_per_formula_unit": 0.0, "formation_energy_with_spin_orbit_eV_per_atom": -1.542, "band_gap_with_spin_orbit_eV": 0.0, "states_at_fermi_level_with_spin_orbit_per_eV_per_atom": 0.38, "dimensions_of_bonding": 3, "is_polar": false, "nearest_neighbours_Å": {"Al–O": 1.86, "Ir–O": 1.96}, "neighbours": {"Al1 and Al2": "6 O at 1.86 to 1.88 Å [AlO₆ octahedron, angles 83 to 95°]", "Ir1 and Ir2": "6 O at 1.96 to 2.00 Å [IrO₆ octahedron, angles 77 to 97°]", "O1, O2 and O3": "1 Al at 1.86 to 1.88 Å and 2 Ir at 1.96 to 2.00 Å"}, "shortest_distances_of_other_pairs_Å": {"Al–Ir": 2.89, "Ir–Ir": 3.55}, "lowest_mixture_of_other_formulas": [{"formula": "AlIrO4", "space_group": "I4_1md", "share_of_atoms": 0.667, "formation_energy_eV_per_atom": -1.879, "structure_is_from": "Alexandria"}, {"formula": "IrO2", "space_group": "P4_2/mnm", "share_of_atoms": 0.333, "formation_energy_eV_per_atom": -0.949, "structure_is_from": "the Materials Project"}], "energy_above_that_mixture_meV_per_atom": 56}, "structure": {"cell": {"a": 8.5, "c": 4.258}, "sites": [["Al", "1a", 0, 0, 0], ["Al", "2d", "1/3", "2/3", 0.4931], ["Ir", "3e", 0.3459, 0, 0], ["Ir", "3f", 0.6805, 0, 0.5], ["O", "6g", 0.1025, 0.215, 0.2307], ["O", "6g", 0.1193, 0.5738, 0.2557], ["O", "6g", 0.2158, 0.4519, 0.7286]], "relaxed_in": "r²SCAN", "before_relaxation": {"source": "a calculated one from the Alexandria database", "space_group": "P321", "cell": {"a": 8.586, "c": 4.309}, "sites": [["Al", "1a", 0, 0, 0], ["Al", "2d", "1/3", "2/3", 0.4928], ["Ir", "3e", 0.3457, 0, 0], ["Ir", "3f", 0.6802, 0, 0.5], ["O", "6g", 0.1031, 0.2153, 0.2293], ["O", "6g", 0.1194, 0.5731, 0.2558], ["O", "6g", 0.2157, 0.4519, 0.7273]]}}, "notes_on_the_results": {"notes": ["Through its 6 O, each Al shares edges with 3 Ir, and corners with 6 Ir. Through its 6 O, Ir1 shares an edge with 1 Al, and corners with 4 Al and 6 Ir (Ir–O–Ir 127 to 128°). Through its 6 O, Ir2 shares edges with 2 Al, and corners with 2 Al and 6 Ir (Ir–O–Ir 127 to 128°).", "The magnetic order is undecided, since the lowest states are too close to rank with confidence.", "In its magnetic order, a distortion strains the crystal by up to 0.3% and shifts atoms by up to 0.02 Å, which is averaged out in the structure that is given.", "The run with the coupling was started afresh, and also from larger moments. The starts ended within 0.1 meV per atom of each other, and the first is given. With the coupling, single spins ended up to 20° from their starting order and axis, so its changes include that.", "With spin–orbit coupling, Ir's spin density can point many ways within each atom, and r²SCAN has no unique form for that. The run with it takes the locally collinear form, which follows the spin's direction at each point. The gap and Ir's spin can depend strongly on that choice, and on the code. The projected form, which is our DFT code's default and takes only the spin along one axis, tends to give narrower gaps, and the multicollinear form wider ones. None is known to be the most accurate. We haven't tested this form's energies or densities of states against another code."]}, "run_times": {"relaxation_and_ground_state": ["The learned potential PET-MAD, first guess at the structure, which DFT may not use (27 atoms): 16 s on 4 vCPUs (AMD EPYC).", "Our DFT code, r²SCAN single point, 4 runs: from 28 s (27 atoms, 36 k-points, spin-polarised) to 5.0 min (27 atoms, 128 k-points, spin-polarised, light settings) on 4 vCPUs, summing to 7.8 min.", "Our DFT code, r²SCAN single point, 11 runs (spin-polarised): from 9 s to 2.7 min (both of those: 27 atoms, 128 k-points, light settings) on 16 vCPUs, summing to 11 min.", "Our DFT code, r²SCAN single point, 2 runs (27 atoms, 360 k-points, spin-polarised): 5 to 7 s each on one H100 GPU.", "Our DFT code, r²SCAN relaxation, 4 runs (spin-polarised): from 42 s (27 atoms, 180 k-points, 5 steps) to 2.5 min (54 atoms, 72 k-points, 5 steps) on 16 vCPUs (AMD EPYC), summing to 5.4 min.", "Our DFT code, r²SCAN single point, 3 runs (spin-polarised, light settings): from 66 s (27 atoms, 128 k-points) to 6.0 min (54 atoms, 4×4×4 k-mesh) on 16 vCPUs (AMD EPYC), summing to 12 min.", "Our DFT code, r²SCAN single point with band energies (54 atoms, 180 k-points, bands at 155 k-points, spin-polarised): 5.9 min on 16 vCPUs (Intel Xeon 6975P-C).", "Our DFT code, r²SCAN single point (54 atoms, 32 k-points, with the density of states on a finer mesh, spin-polarised): 3.4 min on 16 vCPUs (Intel Xeon).", "Our DFT code, r²SCAN+SOC single point, 2 runs (54 atoms, 32 k-points, with the density of states on a finer mesh): 17 to 22 min each on 16 vCPUs (Intel Xeon).", "Together these used 21 vCPU-hours and 13 s of an H100."]}}